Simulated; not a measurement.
{"formula": "Ta2IrS6", "space_group": "C2/m", "property": "Mössbauer parameters", "of": {"nucleus": "193Ir"}, "method": {"name": "r²SCAN+rVV10", "program": "dft", "known_error": "These runs use's own PAW data, which differ from the ground state's."}, "notes": ["Spin–orbit coupling is left out, which can move the gradients at and beside Ir and Ta. In our tests it moved some heavy elements' by next to nothing, and Bi's in Bi₂Se₃ by over half."], "values": {"sites": {"Ir": {"isomer_shift_mm_per_s": -0.83, "quadrupole_splitting_mm_per_s": 6.13, "Vzz_1e21_V_per_m2": 38.4, "asymmetry": 0.45, "Vzz_axis": "along b"}}}, "structure": {"cell": {"a": 12.05, "b": 3.205, "c": 9.994, "beta": 116.5}, "sites": [["Ir", "2a", 0, 0, 0], ["Ta", "4i", 0.3172, 0, 0.7077], ["S", "4i", 0.0096, 0, 0.2371], ["S", "4i", 0.2149, 0, 0.1248], ["S", "4i", 0.3392, 0, 0.4598]], "relaxed_in": "r²SCAN+rVV10", "starting_structure": "a calculated one from the Alexandria database"}, "ground_state": {"method": "r²SCAN+rVV10", "program": "dft", "energy_above_hull_meV_per_atom": 93, "magnetic_order": "none"}, "notes_on_the_results": {"notes": ["The parameters are for atoms at rest. Velocities are for the γ ray of 73 keV. The splitting has the sign of eQVzz, for the ground level's tabulated quadrupole moment Q of +751 mb (Stone, IAEA, INDC(NDS)-0833, 2021).", "By Löwdin's projections in the DFT code, Ir's d orbitals hold 7.90 electrons, and dxy + dx²−y² − (dxz + dyz)/2 − dz² is −0.28, with z along the axis of Vzz. These counts move charge from anions to cations, so they compare only between sites with like neighbours, and to about 0.03 electron. A positive imbalance makes Vzz more positive, but uneven p orbitals, which aren't counted, often outweigh it.", "The isomer shift is against Ir metal, from the density at the nucleus by a straight line that is fitted to the measured shifts of 7 sites. So few sites make the known error itself unsure, and five of them are complex ions, which we calculated in salts of our own choice."]}, "run_times": {"this_property": ["r²SCAN+rVV10 single point with electric field gradients (9 atoms, 2,541 k-points): 74 s on 16 vCPUs (Intel Xeon).", "r²SCAN+rVV10 single point with electric field gradients on a coarser k-mesh as a check (9 atoms, 1,200 k-points): 96 s on 4 vCPUs (Intel Xeon).", "r²SCAN+rVV10 single point (9 atoms, 525 k-points): 15 s on 16 vCPUs (Intel Xeon).", "Together these used 30 vCPU-minutes."]}}